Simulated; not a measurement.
{"formula": "PbMnIrO6", "space_group": "P-31c", "property": "altermagnetism and spin splitting", "method": {"name": "r²SCAN+U (U = 1.7 eV on Mn)", "program": "dft", "known_error": "Its classing of a given order agreed with a second analysis for all 137 antiferromagnets in our tests, so it is as sure as the calculated order and structure."}, "notes": ["The values leave out spin–orbit coupling.", "The remaining notes are on the crystal's structure and ground state.", "With spin–orbit coupling a gap in r²SCAN+U is usually too narrow, so it needn't be nearer the real one than the gap without.", "The magnetic orders were compared without spin–orbit coupling, which is strong on Ir, and can change which is lowest.", "r²SCAN+U can choose the wrong magnetic order, or give one to a crystal that really has none."], "caution": "The crystal's structure or ground state is in some doubt; see the notes after the results.", "structure": {"cell": {"a": 5.102, "c": 10.427}, "sites": [["Pb", "2b", 0, 0, 0], ["Mn", "2c", "1/3", "2/3", 0.25], ["Ir", "2d", "2/3", "1/3", 0.25], ["O", "12i", 0.0047, 0.3801, 0.1492]], "relaxed_in": "r²SCAN+U (U = 1.7 eV on Mn)", "starting_structure": "a calculated one from the Alexandria database"}, "values": {"is_altermagnet": false, "largest_spin_moment_within_a_sphere_μB": 2.61}, "ground_state": {"method": "r²SCAN+U", "program": "dft", "energy_above_hull_meV_per_atom": 31, "magnetic_order": "antiferromagnetic"}, "notes_on_the_results": {"notes": ["In the calculated order, spins are opposed in all of the Ir–Mn pairs at 2.95 Å. The real crystal's pattern can be another.", "It isn't an altermagnet, since an inversion takes one spin's atoms to the other's, which makes the two spins' bands the same at every k-point. None of the orders that were searched is one.", "The remaining notes are on the crystal's structure and ground state.", "The crystal has moments on Ir, which has no U, and in our tests on such compounds so narrow a gap in r²SCAN+U was typically a seventh of HSE06's."]}}